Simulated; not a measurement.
{"formula": "Sr2Cu3ZnAl4", "space_group": "P-4m2", "property": "plasma frequency and Fermi velocity", "method": {"name": "r²SCAN", "program": "The DFT code and BoltzTraP2 26.3.1", "known_error": "In our tests on 28 metals, its plasma frequencies missed the measured ones by 13% in the median and were mostly too high, most of all in the magnets Fe and FeSn, at 1.7 and 2.6 times the measured."}, "notes": ["BoltzTraP2 interpolated the bands from 1672 irreducible k-points. The sums over the Fermi surface are at 300 K, without spin–orbit coupling. The plasma frequency is Drude's, unscreened. All electrons are taken to have one mean free path λ, which isn't calculated. Correlations that make electrons heavier are left out."], "structure": {"cell": {"a": 4.31, "c": 10.488}, "sites": [["Sr", "2g", 0, 0.5, 0.2487], ["Cu", "1a", 0, 0, 0], ["Cu", "2g", 0, 0.5, 0.6263], ["Zn", "1b", 0.5, 0.5, 0], ["Al", "1c", 0.5, 0.5, 0.5], ["Al", "1d", 0, 0, 0.5], ["Al", "2g", 0, 0.5, 0.8716]], "relaxed_in": "r²SCAN", "starting_structure": "a calculated one from the Alexandria database"}, "values": {"plasma_frequency_eV": 5.39, "rms_fermi_velocity_1e5_m_per_s": 6.87, "resistivity_times_mean_free_path_1e-16_ohm_m2": 12.0, "lowest_plasma_frequency_eV": 4.49, "highest_plasma_frequency_eV": 5.79, "resistivity_times_mean_free_path_along_best_axis_1e-16_ohm_m2": 10.2, "resistivity_times_mean_free_path_along_worst_axis_1e-16_ohm_m2": 18.7}, "ground_state": {"method": "r²SCAN", "program": "dft", "energy_above_hull_meV_per_atom": 83, "magnetic_order": "none"}, "notes_on_the_results": {"notes": ["The plasma frequency is 5.79 eV in the ab plane and 4.49 along c, with a root mean square of 5.39. On their own k-mesh, these sums have 0.46 states per eV and atom at the Fermi level.", "The resistivity times λ is 10.2 × 10⁻¹⁶ Ω m² in the ab plane and 18.7 along c, with a harmonic mean of 12.0."]}, "run_times": {"this_property": ["r²SCAN single point with band energies (10 atoms, 256 k-points, bands at 50 k-points): 29 s on 4 vCPUs (AMD EPYC).", "r²SCAN single point with band energies, 9 runs (10 atoms, 256 k-points): from 13 s (bands at 115 k-points) to 28 s (bands at 836 k-points) on 16 vCPUs (AMD EPYC), summing to 3.0 min.", "BoltzTraP2, band interpolation and Boltzmann transport, 5 runs (10 atoms): from 7 s (7 bands, 50 irreducible k-points) to 35 s (8 bands, 1,672 irreducible k-points) on 4 vCPUs (AMD EPYC), summing to 74 s.", "Together these used 55 vCPU-minutes."]}}